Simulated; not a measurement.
{"formula": "RbZnSnCl5", "space_group": "C2/c", "property": "relaxed structure and formation energy", "method": {"name": "r²SCAN+rVV10", "program": "dft"}, "notes": ["A learned potential took the relaxation's first steps, and DFT finished it. No distortion of lower symmetry was looked for, except any that an order of spins or orbitals brings, so the crystal may be unstable against one.", "The values with spin–orbit coupling rest on a further run, with no atom moved. All the others leave it out.", "The hull is built from a list of measured and predicted phases of these elements, in the same method. Most of those were relaxed by a learned potential and then loosely by DFT, which in a few left the potential's cell as it was.", "A label such as Cl1 counts that element's sites, in the structure's order.", "The formation energy is relative to bcc Rb, hcp Zn, grey Sn and Cl₂ molecules.", "Our list of phases has no other structure of this formula, so none was compared.", "The gap of a halide in r²SCAN+rVV10 is typically 25 to 35% too narrow, by our tests."], "values": {"formation_energy_eV_per_atom": -1.551, "energy_above_hull_meV_per_atom": 50, "cohesive_energy_eV_per_atom": 3.12, "band_gap_eV": 2.88, "gap_is_direct": false, "least_direct_gap_eV": 3.08, "density_g_per_cm3": 3.06, "volume_Å3_per_atom": 30.35, "magnetic_order": "none", "formation_energy_with_spin_orbit_eV_per_atom": -1.547, "band_gap_with_spin_orbit_eV": 2.84, "least_direct_gap_with_spin_orbit_eV": 3.04, "dimensions_of_bonding": 3, "is_polar": false, "nearest_neighbours_Å": {"Zn–Cl": 2.26, "Sn–Cl": 2.7, "Rb–Cl": 3.15}, "neighbours": {"Rb": "9 Cl (5 at 3.15 to 3.29 and 4 at 3.80 to 3.98 Å)", "Zn": "4 Cl (2 at 2.26 and 2 at 2.29 Å) [ZnCl₄ tetrahedron, angles 103 to 115°]", "Sn": "6 Cl (2 at 2.70, 2 at 2.89 and 2 at 2.91 Å) [SnCl₆ octahedron, angles 81 to 99°]", "Cl1": "2 Sn at 2.70 Å (126° apart) and 1 Rb at 3.15 Å", "Cl2": "1 Zn at 2.26 Å, 1 Sn at 2.89 Å and 2 Rb at 3.23 and 3.80 Å", "Cl3": "1 Zn at 2.29 Å, 1 Sn at 2.91 Å (Zn–Cl–Sn 131°) and 2 Rb at 3.29 and 3.98 Å"}, "lowest_mixture_of_other_formulas": [{"formula": "RbSn2Cl5", "space_group": "I4/mcm", "share_of_atoms": 0.5, "formation_energy_eV_per_atom": -1.53, "structure_is_by_analogy": true}, {"formula": "ZnCl2", "space_group": "P4_2/nmc", "share_of_atoms": 0.281, "formation_energy_eV_per_atom": -1.424, "structure_is_from": "the Materials Project"}, {"formula": "Rb2ZnCl4", "space_group": "Pnma", "share_of_atoms": 0.219, "formation_energy_eV_per_atom": -1.991, "structure_is_from": "the Materials Project"}], "energy_above_that_mixture_meV_per_atom": 50}, "structure": {"cell": {"a": 8.986, "b": 12.256, "c": 9.641, "beta": 113.86}, "sites": [["Rb", "4e", 0, 0.3567, 0.25], ["Zn", "4e", 0, 0.6866, 0.25], ["Sn", "4a", 0, 0, 0], ["Cl", "4e", 0, 0.0998, 0.25], ["Cl", "8f", 0.1211, 0.2119, 0.6291], ["Cl", "8f", 0.1741, 0.422, 0.9396]], "relaxed_in": "r²SCAN+rVV10", "before_relaxation": {"source": "a calculated one from the Alexandria database", "space_group": "C2/c", "cell": {"a": 9.28, "b": 12.363, "c": 10.121, "beta": 114.03}, "sites": [["Rb", "4e", 0, 0.3474, 0.25], ["Zn", "4e", 0, 0.6859, 0.25], ["Sn", "4a", 0, 0, 0], ["Cl", "4e", 0, 0.0873, 0.25], ["Cl", "8f", 0.1139, 0.2123, 0.6281], ["Cl", "8f", 0.1758, 0.4265, 0.9245]]}}, "notes_on_the_results": {"notes": ["Through its 4 Cl, Zn shares corners with 4 Sn. Through its 6 Cl, Sn shares corners with 4 Zn and 2 Sn (Sn–Cl–Sn 126°). That count leaves out Rb.", "No moments survive from a start with parallel spins.", "The band gap is indirect, from the zone-boundary point k = (0, 1, 0) to Γ. The least direct gap lies at Γ. Here k is in the reciprocal axes of the conventional cell."], "on_the_method": {"known_error": "On compounds with a large volume per atom in our tests, it missed measured formation enthalpies by 0.06 eV per atom and volumes by 1.7% on average. Its competing phases and elements may have used any of our builds. Put on one zero, their energies agreed within 0.13 meV per atom in nine of ten, but about one magnetic run in fifty ended in another state."}}, "run_times": {"relaxation_and_ground_state": ["The learned potential PET-MAD, first guess at the structure, which DFT may not use (16 atoms): 7 s on 4 vCPUs (AMD EPYC).", "r²SCAN+rVV10 single point, 2 runs (16 atoms): 6 s (3×3×3 k-mesh, spin-polarised) and 14 s (84 k-points) on 16 vCPUs.", "r²SCAN+rVV10 single point (16 atoms, 16 k-points): 16 s on 4 vCPUs (Intel Xeon).", "r²SCAN+rVV10 relaxation (16 atoms, 3×3×3 k-mesh, 5 steps): 15 s on 16 vCPUs (Intel Xeon).", "r²SCAN+rVV10 single point with band energies, 2 runs (16 atoms, 3×3×3 k-mesh): 9 s (bands at 10 k-points) and 16 s (bands at 56 k-points) on 16 vCPUs (Intel Xeon).", "r²SCAN+rVV10+SOC single point with band energies (16 atoms, 16 k-points, bands at 11 k-points): 23 s on 16 vCPUs (Intel Xeon).", "Together these used 24 vCPU-minutes."]}}